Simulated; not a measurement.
{"formula": "Sc2MnCo2", "space_group": "Immm", "property": "magnetic ground state among collinear orders", "method": {"name": "r²SCAN", "program": "dft", "known_error": "On metals of V to Ni other than oxides and halides in our tests, it told rightly whether a magnet has a net moment or is an antiferromagnet in 82 of 96, made strong magnets' net moments 14% too large on average, and gave moments to 13 of 22 that have no magnetic order. Its competing phases and elements may have used any of our builds. Put on one zero, their energies agreed within 0.13 meV per atom in nine of ten, but about one magnetic run in fifty ended in another state."}, "notes": ["The moments are spins alone, and a site's is that within a sphere whose radius is about 0.4 of its atom's shortest bond.", "Moments that are too large can reverse the polarisation's sign, as they do in iron.", "r²SCAN puts the magnetic metals Cr, Fe and Co too low in energy beside many of their compounds, so one that has been made can seem unstable, most of all where that element is among its competing phases.", "In our tests r²SCAN made most magnetic metals' net moments too large, a few by over half. A weak moment can be several times too large, and even a large one may not be real."], "caution": "Some of these results are doubtful; see the notes after them.", "values": {"magnetic_order": "ferromagnetic", "kind_of_order_is_decided_in_this_method": true, "net_moment_μB_per_formula_unit": 4.11, "magnetisation_T": 0.6, "site_moments_μB": {"Sc": -0.35, "Mn": 3.39, "Co": 1.09}, "spin_polarisation_at_fermi_level_percent": -39, "list_of_orders": [{"order": "parallel spins", "energy_meV_per_magnetic_atom": 0}, {"order": "spins opposed in none of the Mn–Mn pairs at 3.89 Å, all at 5.09 Å and none at 5.21 Å", "energy_meV_per_magnetic_atom": 6.9}, {"order": "spins opposed in none of the Mn–Mn pairs at 3.89 Å, half at 5.09 Å and all at 5.21 Å", "energy_meV_per_magnetic_atom": 14.2}, {"order": "spins opposed in all of the Mn–Mn pairs at 3.89 Å, half at 5.09 Å and none at 5.21 Å", "energy_meV_per_magnetic_atom": 27}]}, "structure": {"cell": {"a": 3.894, "b": 5.211, "c": 7.827}, "sites": [["Sc", "4i", 0, 0, 0.2937], ["Mn", "2b", 0, 0.5, 0.5], ["Co", "4g", 0, 0.2828, 0]], "relaxed_in": "r²SCAN", "starting_structure": "a calculated one from the Alexandria database"}, "ground_state": {"method": "r²SCAN", "program": "dft", "energy_above_hull_meV_per_atom": 87}, "notes_on_the_results": {"notes": ["By their coarse meshes of k-points, the list's energies can be several meV off.", "The polarisation is averaged over about 0.1 eV, and is negative since it favours the minority spin.", "The opposed moments on Sc are too small to count in the order's name, and over 0.5 μB they would make it ferrimagnetic.", "This is the lowest state found from 13 collinear starts. The list's distances and energies, per Mn or Co atom, are from rougher runs with fewer k-points, on the structure relaxed from parallel spins. With the two compared states relaxed and with the full k-points, the best other state lies 6.5 meV per Mn or Co atom higher. The list leaves out further states, from +32 up."]}}